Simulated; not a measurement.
{"formula": "C5H15Cl2NPW", "space_group": "P-1", "property": "relaxed structure and formation energy", "method": {"name": "r²SCAN+rVV10", "program": "dft", "known_error": "On molecular and organic crystals with hydrogen in our tests, none with a Hubbard U, it put 14 formation energies 0.1 eV per atom below their measured enthalpies, and made volumes 5% too small, on average. Its competing phases and elements may have used any of our builds. Put on one zero, their energies agreed within 0.13 meV per atom in nine of ten, but about one magnetic run in fifty ended in another state."}, "notes": ["The values with spin–orbit coupling rest on a further run, with no atom moved. All the others leave it out.", "The hull is built from a list of measured and predicted phases of these elements, in the same method. Most of those were relaxed by a learned potential and then loosely by DFT, which in a few left the potential's cell as it was.", "Without a U, a chloride of W may be bound much too strongly: in our one test, r²SCAN+rVV10 made the formation energy of WCl₅ 25% more negative than its measured enthalpy (NIST-JANAF tables).", "In our tests the cohesive energies of 22 transition metals missed by 0.4 eV per atom on average, and a compound carries its elements' errors in proportion.", "The formation energy leaves out zero-point energy, which matters with so much hydrogen, and in our tests those of compounds rich in N–H bonds lay 0.06 to 0.19 eV per atom below their measured enthalpies.", "The cohesive energy is relative to free atoms, and not to free molecules.", "An organic compound can lie far above the hull and still keep, since its bonds change only over high barriers.", "The groups are judged by their atoms' distances, and leave out bonds to metals.", "A label such as H1 counts that element's sites, in the structure's order.", "Our list of phases has no other structure of this formula, so none was compared.", "In a crystal of molecules, the gap in r²SCAN+rVV10 was typically 35 to 45% narrower than by G₀W₀ in our tests."], "values": {"formation_energy_eV_per_atom": -0.32, "energy_above_hull_meV_per_atom": 82, "cohesive_energy_eV_per_atom": 4.04, "band_gap_eV": 2.33, "gap_is_direct": false, "least_direct_gap_eV": 2.37, "density_g_per_cm3": 2.35, "volume_Å3_per_atom": 10.6, "magnetic_order": "none", "formation_energy_with_spin_orbit_eV_per_atom": -0.317, "band_gap_with_spin_orbit_eV": 2.28, "least_direct_gap_with_spin_orbit_eV": 2.32, "covalent_groups_of_non_metals_per_formula_unit": {"C2H6N": 1, "C3H9P": 1}, "dimensions_of_bonding": 0, "is_polar": false, "nearest_neighbours_Å": {"N–H": 1.02, "H–C": 1.09, "C–P": 1.81, "N–W": 1.91, "W–Cl": 2.4}, "neighbours": {"N": "1 H at 1.02 Å, 1 C at 1.46 Å and 1 W at 1.91 Å (C–N–W 122°)", "H1, H2, H3, H4, H5, H6, H7, H8, H10, H11, H12, H13, H14 and H15": "1 C at 1.09 to 1.10 Å", "H9": "1 N at 1.02 Å, facing 1 Cl at 2.54 Å (N–H···Cl 126°)", "W": "1 N at 1.91 Å, 1 W at 2.30 Å, 2 Cl at 2.40 and 2.44 Å and 1 P at 2.49 Å [WNCl₂P, all to one side, with angles of 80 to 155°]", "C1, C2 and C4": "3 H at 1.09 Å and 1 P at 1.81 to 1.83 Å", "C3": "2 H at 1.09 and 1.10 Å (107° apart), 1 N at 1.46 Å and 1 C at 1.52 Å (N–C–C 111°)", "C5": "3 H at 1.09 Å and 1 C at 1.52 Å", "P": "3 C (2 at 1.81 and 1 at 1.83 Å) and 1 W at 2.49 Å", "Cl1 and Cl2": "1 W at 2.40 to 2.44 Å"}, "lowest_mixture_of_other_formulas": [{"formula": "C4H12PCl", "space_group": "P6_3mc", "share_of_atoms": 0.66, "formation_energy_eV_per_atom": -0.318, "structure_is_by_analogy": true}, {"formula": "NH4Cl", "space_group": "P-43m", "share_of_atoms": 0.23, "formation_energy_eV_per_atom": -0.706, "structure_is_from": "the Materials Project"}, {"formula": "WC", "space_group": "P-6m2", "share_of_atoms": 0.072, "formation_energy_eV_per_atom": -0.207, "structure_is_from": "the Materials Project"}, {"formula": "C", "share_of_atoms": 0.018}, {"formula": "(NH4)2WCl6", "space_group": "I4/mmm", "share_of_atoms": 0.014, "formation_energy_eV_per_atom": -0.844, "structure_is_from": "our own calculations"}, {"formula": "WP", "space_group": "P-6m2", "share_of_atoms": 0.007, "formation_energy_eV_per_atom": -0.44, "structure_is_by_analogy": true}], "energy_above_that_mixture_meV_per_atom": 82}, "structure": {"cell": {"a": 7.284, "b": 8.831, "c": 9.176, "alpha": 105.78, "beta": 108.31, "gamma": 94.75}, "sites": [["N", "2i", 0.2021, 0.2995, 0.4907], ["H", "2i", 0.0634, 0.2843, -0.0104], ["H", "2i", 0.0804, 0.0597, 0.4373], ["H", "2i", 0.1022, 0.985, 0.8661], ["H", "2i", 0.1804, 0.4444, 0.174], ["H", "2i", 0.2038, 0.2462, 0.1701], ["H", "2i", 0.2444, 0.9512, 0.0478], ["H", "2i", 0.2523, 0.4856, 0.9], ["H", "2i", 0.2746, 0.089, 0.3663], ["H", "2i", 0.3312, 0.3719, 0.5136], ["H", "2i", 0.3016, 0.6586, 0.0717], ["H", "2i", 0.3223, 0.161, 0.7233], ["H", "2i", 0.343, 0.9453, 0.8916], ["H", "2i", 0.3809, -0.0105, 0.604], ["H", "2i", 0.4359, 0.6509, 0.9376], ["H", "2i", 0.5156, 0.1827, 0.6466], ["W", "2i", 0.0463, 0.6355, 0.5289], ["C", "2i", 0.1046, 0.3202, 0.1209], ["C", "2i", 0.2099, 0.9171, 0.9169], ["C", "2i", 0.2243, 0.1331, 0.4685], ["C", "2i", 0.2936, 0.6156, 0.9461], ["C", "2i", 0.37, 0.1153, 0.6206], ["P", "2i", 0.1121, 0.7028, 0.8249], ["Cl", "2i", 0.0823, 0.7186, 0.3093], ["Cl", "2i", 0.4043, 0.6751, 0.6309]], "relaxed_in": "r²SCAN+rVV10", "before_relaxation": {"source": "a measured one from the Crystallography Open Database", "space_group": "P-1", "cell": {"a": 7.437, "b": 8.862, "c": 9.352, "alpha": 105.26, "beta": 109.2, "gamma": 94.42}, "sites": [["N", "2i", 0.2018, 0.3037, 0.4925], ["H", "2i", 0.0547, 0.2861, 0.0082], ["H", "2i", 0.1087, 0.0709, 0.446], ["H", "2i", 0.1193, 0.9716, 0.855], ["H", "2i", 0.1565, 0.4335, 0.1632], ["H", "2i", 0.187, 0.2598, 0.1681], ["H", "2i", 0.2225, 0.9442, 0.0213], ["H", "2i", 0.2569, 0.4984, 0.8982], ["H", "2i", 0.279, 0.1052, 0.3855], ["H", "2i", 0.3003, 0.3769, 0.5149], ["H", "2i", 0.3006, 0.6494, 0.0482], ["H", "2i", 0.3257, 0.1535, 0.709], ["H", "2i", 0.3333, 0.9368, 0.9018], ["H", "2i", 0.4029, 0.0196, 0.6075], ["H", "2i", 0.4177, 0.6453, 0.9335], ["H", "2i", 0.4968, 0.2006, 0.6546], ["W", "2i", 0.0446, 0.6353, 0.5287], ["C", "2i", 0.0955, 0.3224, 0.1232], ["C", "2i", 0.2083, 0.9131, 0.9101], ["C", "2i", 0.2319, 0.1404, 0.473], ["C", "2i", 0.2928, 0.6133, 0.9387], ["C", "2i", 0.3774, 0.1273, 0.6247], ["P", "2i", 0.1137, 0.7001, 0.8202], ["Cl", "2i", 0.0747, 0.7164, 0.3112], ["Cl", "2i", 0.3962, 0.674, 0.6271]]}}, "measured": ["Measured at 213 K: a = 7.437 Å, b = 8.862 Å, c = 9.352 Å, α = 105.26°, β = 109.20° and γ = 94.42° (Inorganic Chemistry, 1997; COD 4323467). The relaxed volume is 4.0% smaller. In the measured cell, the relaxed fractional coordinates put every atom but H within 0.11 Å of its measured place, and every H within 0.29 Å. A measured place of H is often rough, above all where it was found with X-rays, which hardly see H and put it too near the atom that it is bonded to."], "notes_on_the_results": {"notes": ["DFT reaches this structure both by itself and after a learned potential has taken the relaxation's first steps. No distortion of lower symmetry was looked for, except any that an order of spins or orbitals brings, so the crystal may be unstable against one.", "The strongest bonds, judged by their lengths, form separate W₂C₁₀P₂N₂H₃₀Cl₄ groups, and the shortest contact between those is H–H at 2.26 Å. Between atoms other than H it is N–Cl at 3.40 Å.", "The formation energy is relative to N₂ molecules, H₂ molecules, bcc W, graphite, black P (measured enthalpies usually start from red P or else from white P, which lies higher) and Cl₂ molecules.", "No moments survive from a start with parallel spins.", "The band gap is indirect, from the zone-boundary point k = (0, 0.5, −0.5) to Γ. The least direct gap lies at Γ. Here k is in the reciprocal axes of the conventional cell."]}, "run_times": {"relaxation_and_ground_state": ["The learned potential PET-MAD, first guess at the structure, which DFT may not use (50 atoms): 39 s on 4 vCPUs (AMD EPYC).", "r²SCAN+rVV10 single point, 3 runs (50 atoms): from 7 s (12 k-points) to 12 s (18 k-points, spin-polarised) on 16 vCPUs (AMD EPYC), summing to 30 s.", "r²SCAN+rVV10 relaxation, 4 runs (50 atoms): from 14 s (18 k-points, 5 steps) to 27 s (18 k-points, 12 steps) on 16 vCPUs (AMD EPYC), summing to 82 s.", "r²SCAN+rVV10 single point with band energies, 2 runs (50 atoms, 36 k-points): 13 s (bands at 29 k-points) and 25 s (bands at 92 k-points) on 16 vCPUs (AMD EPYC).", "r²SCAN+rVV10+SOC single point with band energies (50 atoms, 12 k-points, bands at 13 k-points): 21 s on 16 vCPUs (AMD EPYC).", "Together these used 48 vCPU-minutes."]}}